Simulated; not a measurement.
{"formula": "C8F8", "space_group": "I4_1/a", "property": "electric field gradients and quadrupole couplings", "method": {"name": "r²SCAN+rVV10", "program": "dft", "known_error": "In our tests on 74 crystals, 83 quadrupole couplings of various elements lay typically 10% from the measured ones, and within 25% four times in five, though small ones can be far off."}, "notes": ["The gradients are for atoms at rest. Vzz is the tensor's principal value of largest size. A site's number counts its element's sites in the structure's order.", "The remaining notes are on the crystal's structure and ground state.", "In a crystal of molecules, the gap in r²SCAN+rVV10 was typically 35 to 45% narrower than by G₀W₀ in our tests."], "caution": "Some of these results are doubtful; see the notes after them.", "values": {"sites": {"C1": {"Vzz_1e21_V_per_m2": -4.01, "asymmetry": 0.76, "Vzz_axis": "at 90° to its shortest bond (to F)"}, "C2": {"Vzz_1e21_V_per_m2": 3.77, "asymmetry": 0.66, "Vzz_axis": "towards a neighbouring F"}, "C3": {"Vzz_1e21_V_per_m2": 1.25, "asymmetry": 0.89, "Vzz_axis": "at right angles to c"}, "C4": {"Vzz_1e21_V_per_m2": 3.65, "asymmetry": 0.74, "Vzz_axis": "at right angles to c (towards a neighbouring F)"}, "F1": {"Vzz_1e21_V_per_m2": 28.8, "asymmetry": 0.17}, "F2": {"Vzz_1e21_V_per_m2": 27.6, "asymmetry": 0.05}, "F3": {"Vzz_1e21_V_per_m2": 28.7, "asymmetry": 0.16}, "F4": {"Vzz_1e21_V_per_m2": 27.6, "asymmetry": 0.05}}}, "structure": {"origin_choice": 2, "cell": {"a": 8.367, "c": 21.547}, "sites": [["C", "16f", 0.0244, 0.159, 0.2197], ["C", "16f", 0.0249, 0.1702, 0.3982], ["C", "16f", 0.0255, 0.1706, 0.2892], ["C", "16f", 0.0523, 0.0872, 0.3433], ["F", "16f", 0.0458, 0.0989, 0.4525], ["F", "16f", 0.0882, 0.4383, 0.195], ["F", "16f", 0.1015, 0.4367, 0.6549], ["F", "16f", 0.1237, 0.4133, 0.0595]], "relaxed_in": "r²SCAN+rVV10", "starting_structure": "a measured one from the Crystallography Open Database"}, "ground_state": {"method": "r²SCAN+rVV10", "program": "dft", "energy_above_hull_meV_per_atom": 330, "magnetic_order": "none"}, "notes_on_the_results": {"notes": ["By Löwdin's projections, C1's p orbital along the axis of Vzz holds 1.03 electrons, and the two across it 0.72 each on average; C2's p orbital along the axis of Vzz holds 0.70 electrons, and the two across it 1.03 each on average; C4's p orbital along the axis of Vzz holds 0.71 electrons, and the two across it 1.03 each on average. These counts move charge from anions to cations, so they compare only between sites with like neighbours, and to about 0.03 electron. In our tests such counts followed large changes of a gradient, but not always those of about 10%.", "Where the asymmetry is near 1, Vzz's sign and axis say little.", "The remaining notes are on the crystal's structure and ground state.", "Its volume ends 7% smaller than in the measured structure from which it began. The calculation leaves out thermal and zero-point expansion."]}, "run_times": {"this_property": ["r²SCAN+rVV10 single point with electric field gradients (64 atoms, 75 k-points): 41 s on 16 vCPUs (Intel Xeon).", "r²SCAN+rVV10 single point (64 atoms, 75 k-points): 47 s on 16 vCPUs (Intel Xeon).", "Together these used 23 vCPU-minutes."]}}